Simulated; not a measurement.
{"formula": "LiScSiO4", "space_group": "Pnma", "property": "phonon spectrum", "method": {"name": "harmonic phonons by finite displacements in r²SCAN", "program": "The DFT code for the forces and phonopy 4.13 for the interpolation, with our own scripts for the force constants and sums", "known_error": "In our tests of r²SCAN on insulators without moments, the highest optical frequency at Γ, without any longitudinal shift, was typically 1.3% from the measured one (91 crystals) and the entropy at 298 K 1.2% (62), with nine in ten within about 6 and 4%, but one soft polar mode was 30% too low."}, "notes": ["The force constants are from frozen waves at 8 distinct wavevectors, on a superlattice that is at least 9 Å across.", "The LO–TO splitting is from Born charges and ε∞ found by perturbation theory with r²SCAN.", "The optical frequencies at Γ are without the shift of the longitudinal modes.", "On a superlattice under 10 Å across the displacements may be off by 5% or more, since it has few of the long waves on which they rest.", "The sums over the modes are given whether or not the crystal survives to each temperature, and leave out anharmonicity and thermal expansion.", "An instability between the calculated wavevectors could be missed, as could a weak one to a uniform strain.", "The Debye temperature is that of a Debye spectrum with the same mean frequency, and can lie far from the usual one, which rests on the sound waves.", "The dispersion's lines are in the reciprocal axes of the conventional cell, and run from Γ up to the wave that doubles the primitive cell. A point with * is interpolated, which is least sure for the lowest branches, and can make a real mode imaginary. At ζ = 0 the longitudinal modes have their shift for that direction. On a superlattice under 10 Å across, a low mode with * can be off by half or more, as one was in our test of HfVGe.", "Wavevectors q are in the reciprocal axes of the conventional cell.", "The remaining notes are on the crystal's structure and ground state.", "The gap in r²SCAN is typically 20 to 30% too narrow, by our tests."], "structure": {"cell": {"a": 10.414, "b": 5.97, "c": 4.807}, "sites": [["Li", "4a", 0, 0, 0], ["Sc", "4c", 0.2256, 0.25, 0.4924], ["Si", "4c", 0.4094, 0.25, 0.9314], ["O", "4c", 0.0528, 0.25, 0.699], ["O", "4c", 0.4004, 0.25, 0.2646], ["O", "8d", 0.1679, 0.5393, 0.2824]], "relaxed_in": "r²SCAN", "starting_structure": "a measured one from the Crystallography Open Database"}, "values": {"has_imaginary_modes": false, "highest_frequency_cm-1": 1085, "optical_frequencies_at_gamma_cm-1": [111, 124, 130, 173, 177, 178, 183, 190, 197, 201, 208, 210, 212, 221, 223, 232, 239, 242, 244, 253, 262, 270, 272, 274, 274, 278, 279, 294, 296, 315, 321, 322, 326, 340, 341, 346, 351, 351, 364, 365, 390, 399, 399, 421, 424, 429, 433, 442, 445, 445, 447, 471, 474, 483, 500, 534, 541, 545, 547, 569, 590, 592, 608, 641, 655, 809, 816, 823, 831, 847, 852, 853, 874, 903, 903, 927, 956, 968, 985, 995, 1056], "highest_longitudinal_frequency_at_gamma_cm-1": 1085, "frequencies_at_zone_boundary_cm-1": {"q = (1/2, 0, 0)": [68, 68, 72, 72, 130, 130, 159, 159, 176, 176, 191, 191, 205, 205, 219, 219, 231, 231, 235, 235, 240, 240, 259, 259, 259, 259, 284, 284, 285, 285, 307, 307, 308, 308, 325, 325, 342, 342, 354, 354, 359, 359, 379, 379, 412, 412, 427, 427, 435, 435, 446, 446, 466, 466, 485, 485, 488, 488, 542, 542, 551, 551, 577, 577, 602, 602, 662, 662, 812, 812, 827, 827, 848, 848, 866, 866, 903, 903, 960, 960, 987, 987, 1058, 1058], "q = (0, 1/2, 0)": [115, 115, 122, 122, 142, 142, 155, 155, 184, 184, 189, 189, 207, 207, 211, 211, 226, 226, 250, 250, 250, 250, 260, 260, 276, 276, 284, 284, 302, 302, 311, 311, 324, 324, 324, 324, 339, 339, 339, 339, 360, 360, 370, 370, 399, 399, 404, 404, 443, 443, 443, 443, 463, 463, 463, 463, 499, 499, 541, 541, 558, 558, 572, 572, 623, 623, 624, 624, 837, 837, 838, 838, 858, 858, 890, 890, 932, 932, 932, 932, 977, 977, 1013, 1013], "q = (1/2, 1/2, 0)": [123, 123, 123, 123, 144, 144, 144, 144, 188, 188, 188, 188, 212, 212, 212, 212, 242, 242, 242, 242, 246, 246, 246, 246, 275, 275, 275, 275, 309, 309, 309, 309, 324, 324, 324, 324, 345, 345, 345, 345, 358, 358, 358, 358, 407, 407, 407, 407, 440, 440, 440, 440, 464, 464, 464, 464, 521, 521, 521, 521, 564, 564, 564, 564, 624, 624, 624, 624, 837, 837, 837, 837, 869, 869, 869, 869, 933, 933, 933, 933, 1000, 1000, 1000, 1000], "q = (0, 0, 1/2)": [124, 124, 145, 145, 150, 150, 171, 171, 179, 179, 186, 186, 190, 190, 210, 210, 234, 234, 240, 240, 246, 246, 254, 254, 259, 259, 262, 262, 271, 271, 294, 294, 301, 301, 326, 326, 330, 330, 341, 341, 360, 360, 363, 363, 390, 390, 409, 409, 449, 449, 462, 462, 465, 465, 473, 473, 507, 507, 545, 545, 546, 546, 562, 562, 600, 600, 650, 650, 814, 814, 824, 824, 850, 850, 866, 866, 908, 908, 950, 950, 1009, 1009, 1047, 1047], "q = (1/2, 0, 1/2)": [127, 127, 140, 140, 149, 149, 163, 163, 167, 167, 190, 190, 212, 212, 213, 213, 235, 235, 237, 237, 245, 245, 254, 254, 259, 259, 262, 262, 267, 267, 281, 281, 322, 322, 327, 327, 342, 342, 350, 350, 352, 352, 359, 359, 371, 371, 399, 399, 452, 452, 455, 455, 468, 468, 492, 492, 501, 501, 546, 546, 550, 550, 555, 555, 600, 600, 650, 650, 814, 814, 824, 824, 850, 850, 866, 866, 921, 921, 932, 932, 1016, 1016, 1046, 1046], "q = (0, 1/2, 1/2)": [144, 144, 164, 164, 167, 167, 180, 180, 190, 190, 200, 200, 203, 203, 214, 214, 220, 220, 231, 231, 241, 241, 262, 262, 266, 266, 274, 274, 276, 276, 286, 286, 300, 300, 320, 320, 322, 322, 350, 350, 351, 351, 368, 368, 371, 371, 388, 388, 456, 456, 460, 460, 475, 475, 476, 476, 513, 513, 535, 535, 550, 550, 562, 562, 608, 608, 611, 611, 834, 834, 846, 846, 854, 854, 868, 868, 905, 905, 945, 945, 1008, 1008, 1036, 1036], "q = (1/2, 1/2, 1/2)": [152, 152, 152, 152, 171, 171, 171, 171, 188, 188, 188, 188, 209, 209, 209, 209, 234, 234, 234, 234, 251, 251, 251, 251, 266, 266, 266, 266, 284, 284, 284, 284, 321, 321, 321, 321, 336, 336, 336, 336, 354, 354, 354, 354, 373, 373, 373, 373, 462, 462, 462, 462, 470, 470, 470, 470, 529, 529, 529, 529, 555, 555, 555, 555, 610, 610, 610, 610, 838, 838, 838, 838, 864, 864, 864, 864, 922, 922, 922, 922, 1025, 1025, 1025, 1025]}, "dispersion_cm-1": {"(ζ, 0, 0)": {"ζ = 0": [0, 0, 0, 111, 124, 130, 173, 177, 178, 184, 190, 197, 201, 208, 210, 212, 221, 223, 239, 242, 244, 253, 262, 270, 270, 272, 274, 274, 278, 279, 293, 296, 315, 322, 326, 336, 340, 341, 346, 351, 361, 364, 365, 390, 399, 416, 421, 429, 433, 442, 445, 445, 447, 471, 474, 480, 500, 526, 534, 541, 545, 547, 569, 590, 592, 608, 655, 668, 809, 816, 823, 831, 847, 853, 854, 874, 903, 903, 956, 968, 975, 995, 1056, 1061], "ζ = 1/4*": [36, 37, 62, 102, 102, 146, 169, 176, 177, 177, 189, 192, 201, 203, 208, 222, 224, 230, 237, 241, 243, 251, 258, 261, 263, 266, 278, 278, 281, 283, 299, 304, 314, 319, 320, 331, 341, 341, 349, 355, 360, 363, 369, 387, 404, 414, 424, 430, 431, 441, 446, 447, 450, 475, 477, 478, 495, 509, 537, 543, 545, 558, 565, 587, 596, 607, 657, 666, 810, 814, 824, 830, 847, 850, 859, 871, 903, 903, 957, 965, 980, 993, 1057, 1060], "ζ = 1/2": [68, 68, 72, 72, 130, 130, 159, 159, 176, 176, 191, 191, 205, 205, 219, 219, 231, 231, 235, 235, 240, 240, 259, 259, 259, 259, 284, 284, 285, 285, 307, 307, 308, 308, 325, 325, 342, 342, 354, 354, 359, 359, 379, 379, 412, 412, 427, 427, 435, 435, 446, 446, 466, 466, 485, 485, 488, 488, 542, 542, 551, 551, 577, 577, 602, 602, 662, 662, 812, 812, 827, 827, 848, 848, 866, 866, 903, 903, 960, 960, 987, 987, 1058, 1058]}, "(0, ζ, 0)": {"ζ = 0": [0, 0, 0, 111, 124, 130, 174, 177, 178, 183, 190, 197, 201, 208, 210, 212, 221, 232, 239, 242, 243, 244, 253, 262, 270, 274, 274, 278, 279, 293, 296, 300, 315, 321, 322, 326, 341, 346, 351, 351, 360, 365, 381, 390, 399, 399, 421, 424, 429, 433, 442, 445, 445, 468, 474, 483, 500, 534, 541, 545, 547, 552, 569, 590, 592, 608, 641, 655, 816, 823, 831, 847, 852, 853, 874, 903, 903, 927, 950, 956, 968, 985, 995, 1056], "ζ = 1/4*": [57, 65, 108, 120, 145, 154, 165, 166, 167, 176, 178, 183, 191, 219, 224, 230, 232, 234, 238, 243, 245, 248, 249, 257, 264, 273, 279, 280, 295, 299, 299, 308, 315, 319, 323, 329, 338, 343, 347, 352, 361, 362, 369, 385, 389, 406, 414, 417, 424, 436, 447, 450, 456, 468, 472, 473, 489, 520, 544, 545, 550, 556, 566, 584, 605, 612, 636, 642, 824, 828, 837, 849, 851, 868, 869, 900, 910, 927, 943, 950, 972, 983, 999, 1040], "ζ = 1/2": [115, 115, 122, 122, 142, 142, 155, 155, 184, 184, 189, 189, 207, 207, 211, 211, 226, 226, 250, 250, 250, 250, 260, 260, 276, 276, 284, 284, 302, 302, 311, 311, 324, 324, 324, 324, 339, 339, 339, 339, 360, 360, 370, 370, 399, 399, 404, 404, 443, 443, 443, 443, 463, 463, 463, 463, 499, 499, 541, 541, 558, 558, 572, 572, 623, 623, 624, 624, 837, 837, 838, 838, 858, 858, 890, 890, 932, 932, 932, 932, 977, 977, 1013, 1013]}, "(0, 0, ζ)": {"ζ = 0": [0, 0, 0, 111, 124, 130, 173, 177, 178, 183, 190, 197, 201, 208, 210, 212, 221, 223, 232, 239, 242, 244, 254, 262, 270, 272, 274, 278, 279, 285, 296, 296, 315, 321, 326, 330, 340, 341, 346, 351, 351, 364, 390, 399, 399, 421, 424, 429, 433, 441, 442, 445, 445, 447, 471, 483, 500, 518, 534, 545, 547, 557, 569, 590, 592, 641, 653, 655, 809, 816, 823, 831, 849, 852, 853, 874, 903, 903, 927, 968, 985, 995, 1020, 1085], "ζ = 1/4*": [70, 77, 129, 133, 136, 144, 164, 167, 181, 182, 186, 192, 201, 202, 209, 216, 223, 228, 233, 235, 238, 241, 251, 256, 264, 272, 272, 273, 277, 285, 290, 303, 310, 310, 317, 325, 329, 340, 343, 349, 351, 357, 379, 388, 390, 413, 413, 426, 430, 449, 455, 456, 457, 461, 469, 485, 488, 514, 540, 545, 547, 557, 560, 573, 589, 623, 654, 654, 810, 819, 819, 829, 849, 852, 858, 869, 905, 908, 932, 972, 997, 1009, 1017, 1071], "ζ = 1/2": [124, 124, 145, 145, 150, 150, 171, 171, 179, 179, 186, 186, 190, 190, 210, 210, 234, 234, 240, 240, 246, 246, 254, 254, 259, 259, 262, 262, 271, 271, 294, 294, 301, 301, 326, 326, 330, 330, 341, 341, 360, 360, 363, 363, 390, 390, 409, 409, 449, 449, 462, 462, 465, 465, 473, 473, 507, 507, 545, 545, 546, 546, 562, 562, 600, 600, 650, 650, 814, 814, 824, 824, 850, 850, 866, 866, 908, 908, 950, 950, 1009, 1009, 1047, 1047]}}, "density_of_states": {"bin_width_cm-1": 100, "percent_of_modes": [1, 14, 22, 18, 13, 9, 4, 0, 10, 6, 4]}, "mean_frequency_cm-1": 448, "mean_frequency_by_element_cm-1": {"Li": 309, "Sc": 289, "Si": 586, "O": 487}, "debye_temperature_of_the_mean_frequency_K": 859, "widest_gap_cm-1": 141, "branch_groups": [{"branches": 68, "range_cm-1": [0, 668], "kinetic_energy_percent": {"O": 55, "Li": 18, "Sc": 17, "Si": 10}}, {"branches": 16, "range_cm-1": [809, 1085], "kinetic_energy_percent": {"O": 67, "Si": 32}}], "zero_point_energy_meV_per_atom": 83.2, "vibrational_free_energy_meV_per_atom": {"50 K": 83, "100 K": 82, "200 K": 77, "298 K": 64, "600 K": -6, "1000 K": -152}, "vibrational_entropy_J_per_K_mol_atoms": {"50 K": 0.4, "100 K": 2.5, "200 K": 8.9, "298 K": 14.9, "600 K": 28.9, "1000 K": 40.7}, "isochoric_heat_capacity_J_per_K_mol_atoms": {"50 K": 1.2, "100 K": 5.6, "200 K": 13.0, "298 K": 17.2, "600 K": 22.2, "1000 K": 23.9}, "isochoric_specific_heat_at_298_K_J_per_g_K": 0.834, "mean_on_site_force_constant_N_per_m": {"Li": 44, "Sc": 268, "Si": 738, "O": 288}, "rms_displacement_along_one_axis_at_298_K_Å": {"Li": 0.131, "Sc": 0.065, "Si": 0.063, "O": 0.079}, "rms_displacement_along_one_axis_at_0_K_Å": {"Li": 0.094, "Sc": 0.04, "Si": 0.041, "O": 0.055}, "rms_displacement_by_axis_at_298_K_Å": {"Li": {"a": 0.144, "b": 0.126, "c": 0.121}, "Sc": {"a": 0.063, "b": 0.064, "c": 0.067}, "Si": {"a": 0.062, "b": 0.066, "c": 0.061}, "O": {"a": 0.08, "b": 0.082, "c": 0.076}}}, "ground_state": {"method": "r²SCAN", "program": "dft", "energy_above_hull_meV_per_atom": 0, "magnetic_order": "none"}, "notes_on_the_results": {"notes": ["The zone's boundary is listed only where a wave doubles the cell. The softest mode there has 44% of its kinetic energy on O, 35% on Sc and 19% on Si, and moves the atoms mostly along c."]}, "run_times": {"this_property": ["r²SCAN single point, 31 runs (28 atoms, 32 k-points): 15 to 26 s each on 4 vCPUs (AMD EPYC), summing to 11 min.", "r²SCAN single point, 84 runs (56 atoms, 16 k-points): 10 to 19 s each on 16 vCPUs (AMD EPYC), summing to 19 min.", "r²SCAN DFPT permittivity and Born charges with their ground state (28 atoms, 36 k-points, further k-points of its own for the field's response): 11 s on 16 vCPUs (AMD EPYC).", "phonopy, phonon spectrum and thermal properties from given force constants (28 atoms): 6 s on 4 vCPUs (AMD EPYC).", "phonopy, phonon density of states from given force constants (28 atoms): 3 s on 4 vCPUs (AMD EPYC).", "phonopy, phonon dispersion from given force constants (28 atoms): 2 s on 4 vCPUs (AMD EPYC).", "Together these used 5.8 vCPU-hours."]}}